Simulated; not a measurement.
{"formula": "C2H9Ag2N2S3Sb", "space_group": "Pc", "property": "piezoelectric response", "method": {"name": "r²SCAN+rVV10, from the Berry phases and stresses of strained cells, the Born charges and the vibrations at Γ, at 0 K, with the response to a field in r²SCAN", "program": "dft", "known_error": "In our tests of r²SCAN on three crystals like wurtzite, d₃₃ was 2 to 20% from the measured one, and a soft crystal's coefficients, or those whose electrons' and atoms' parts largely cancel, can be much further off."}, "notes": ["The H nuclei's zero-point motion is left out, and can change the response greatly where a hydrogen bond is short or a group of atoms turns easily.", "The coefficients are the independent ones of one domain, in Voigt's notation, with x along a and y in the plane of a and b. e is for a held strain, and d for a free crystal. Both change sign in the inverted crystal.", "The values leave out spin–orbit coupling.", "The remaining notes are on the crystal's structure and ground state.", "r²SCAN+rVV10 puts Cu's and Ag's filled d levels too high, so such a compound's gap is typically 0.6 to 1.1 eV too narrow, and can close."], "values": {"largest_longitudinal_e_C_per_m2": 0.36, "largest_longitudinal_d_pC_per_N": 11.9, "largest_shear_d_pC_per_N": 12.8, "size_of_hydrostatic_d_pC_per_N": 9.4, "largest_longitudinal_g_mV_m_per_N": 137, "largest_thickness_coupling_k2_percent": 4.0, "largest_shear_thickness_coupling_k2_percent": 2.6, "largest_clamped_film_e31f_C_per_m2": 0.21, "largest_harvesting_figure_GPa": 0.5, "e_C_per_m2": {"e11": 0.34, "e12": 0.0, "e13": 0.15, "e15": -0.04, "e24": -0.04, "e26": 0.05, "e31": -0.1, "e32": -0.05, "e33": -0.24, "e35": 0.01}, "d_pC_per_N": {"d11": 11.7, "d12": -5.4, "d13": 1.2, "d15": -2.7, "d24": -3.0, "d26": 4.4, "d31": -0.6, "d32": 1.4, "d33": -6.4, "d35": 1.5}, "elastic_constants_GPa": {"C11": 37.1, "C12": 22.5, "C13": 17.3, "C22": 53.1, "C23": 17.1, "C33": 39.7, "C44": 9.3, "C55": 13.6, "C66": 9.3, "C15": -0.7, "C25": 0.1, "C35": 2.4, "C46": -2.9}}, "structure": {"cell": {"a": 6.103, "b": 11.89, "c": 7.395, "beta": 119.11}, "sites": [["Ag", "2a", 0, 0.1046, 0], ["Ag", "2a", 0.4094, 0.115, 0.91], ["Sb", "2a", 0.5943, 0.1062, 0.4942], ["C", "2a", 0.1471, 0.4829, 0.7966], ["C", "2a", 0.9059, 0.4496, 0.1853], ["N", "2a", 0.1093, 0.3721, 0.7015], ["N", "2a", 0.9395, 0.339, 0.2863], ["H", "2a", 0.0692, 0.2913, 0.2686], ["H", "2a", 0.2054, 0.478, 0.9621], ["H", "2a", 0.275, 0.3296, 0.7595], ["H", "2a", 0.2967, 0.4729, 0.2844], ["H", "2a", 0.7518, 0.4935, 0.191], ["H", "2a", 0.7739, 0.2944, 0.2274], ["H", "2a", 0.8529, 0.4362, 0.023], ["H", "2a", 0.9948, 0.3248, 0.7364], ["H", "2a", 1.0049, 0.3509, 0.4496], ["S", "2a", 0.0155, 0.1004, 0.5368], ["S", "2a", 0.3906, 0.2323, 0.1961], ["S", "2a", 0.6533, 0.2365, 0.7694]], "relaxed_in": "r²SCAN+rVV10", "starting_structure": "a measured one from the Crystallography Open Database"}, "ground_state": {"method": "r²SCAN+rVV10", "program": "dft", "energy_above_hull_meV_per_atom": 50, "magnetic_order": "none"}, "notes_on_the_results": {"notes": ["The longitudinal e is largest in size along (x, y, z) = (−0.95, 0.00, 0.30), at −0.36 C/m². Of that, +0.18 comes from the electrons with the atoms held, and −0.54 from the atoms' shifts.", "A plate's most nearly longitudinal thickness vibration has a coupling k² of up to 4.0%, with the plate's normal along (x, y, z) = (−0.97, 0.00, 0.24). Along it, the static permittivity with the cell held is 9.3, and the stiffness against stretching is 38 GPa. A shear thickness vibration's k² is up to 2.6%, with the normal along (x, y, z) = (0.78, 0.62, 0.07). Its motion is along (x, y, z) = (−0.69, 0.71, 0.14), with an e of 0.14 C/m² in size and a stiffness at zero field of 10.7 GPa. The static permittivity along that normal is 7.8.", "In a film that its substrate holds in the plane, the transverse coefficient e₃₁,f, which is the charge on its faces for a stretch in the plane, is up to 0.21 C/m² in size, with the film's normal along (x, y, z) = (−1.00, 0.00, 0.10). With that normal, e₃₁,f is +0.21 C/m² for a stretch along (x, y, z) = (0.00, 1.00, 0.00), against −0.02 for one across that. Of the +0.21, −0.22 comes from the electrons with the atoms held, and +0.43 from the atoms' shifts, to which the vibration at 308 cm⁻¹ (81% S and 19% Sb, by kinetic energy) gives +0.31. The harvesting figure e₃₁,f²/ε is up to 0.50 GPa, with the normal along (x, y, z) = (−1.00, 0.00, 0.09), where the film's relative permittivity is 9.7.", "In size, the largest longitudinal d is 11.9 pC/N, along (x, y, z) = (−0.99, 0.00, 0.12). The largest voltage coefficient g of a plate with electrodes on its faces, which is d over the free crystal's permittivity, both along its normal, is 137 mV m/N, along (x, y, z) = (−0.99, 0.00, 0.11). The largest shear coefficient of any cut is 12.8 pC/N in size, with the field along (x, y, z) = (0.78, 0.63, 0.00), and the shear in a plane that contains the field. The hydrostatic coefficient, which is the polarisation that an equal pressure on all sides gives, is 9.4 pC/N in size."]}, "run_times": {"this_property": ["r²SCAN+rVV10 finite-difference Γ-point phonons with their ground state (38 atoms, 40 k-points): 21 min on 16 vCPUs (Intel Xeon).", "r²SCAN DFPT permittivity and Born charges with their ground state (38 atoms, 40 k-points, further k-points of its own for the field's response): 1.8 min on 16 vCPUs (Intel Xeon).", "r²SCAN+rVV10 single point with Berry-phase polarisation, 9 runs (38 atoms, 48 k-points): 12 to 34 s each on 16 vCPUs (Intel Xeon), summing to 3.7 min.", "Together these used 7.0 vCPU-hours."]}}